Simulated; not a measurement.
{"formula": "V12GaSi3", "space_group": "Pmmm", "property": "plasma frequency and Fermi velocity", "method": {"name": "r²SCAN", "program": "The DFT code and BoltzTraP2 26.3.1", "known_error": "In our tests on 28 metals, its plasma frequencies missed the measured ones by 13% in the median and were mostly too high, most of all in the magnets Fe and FeSn, at 1.7 and 2.6 times the measured."}, "notes": ["BoltzTraP2 interpolated the bands from 3172 irreducible k-points. The sums over the Fermi surface are at 300 K, without spin–orbit coupling. The plasma frequency is Drude's, unscreened. All electrons are taken to have one mean free path λ, which isn't calculated. Correlations that make electrons heavier are left out.", "These are the figures of the magnetic order that is given, and can change much with that order."], "caution": "The crystal's structure or ground state is in some doubt; see the notes after the results.", "values": {"plasma_frequency_eV": 2.78, "rms_fermi_velocity_1e5_m_per_s": 1.87, "resistivity_times_mean_free_path_1e-16_ohm_m2": 13.2, "lowest_plasma_frequency_eV": 2.75, "highest_plasma_frequency_eV": 2.82, "resistivity_times_mean_free_path_along_best_axis_1e-16_ohm_m2": 13.0, "resistivity_times_mean_free_path_along_worst_axis_1e-16_ohm_m2": 13.4, "spin_polarisation_of_current_percent": -16}, "structure": {"cell": {"a": 4.693, "b": 4.702, "c": 9.391}, "sites": [["V", "2i", 0.2428, 0, 0], ["V", "2j", 0.2508, 0, 0.5], ["V", "2r", 0, 0.5, 0.1276], ["V", "2r", 0, 0.5, 0.3734], ["V", "4v", 0.5, 0.2462, 0.2546], ["Ga", "1f", 0.5, 0.5, 0], ["Si", "1h", 0.5, 0.5, 0.5], ["Si", "2q", 0, 0, 0.2508]], "relaxed_in": "r²SCAN", "starting_structure": "a calculated one from the Alexandria database"}, "ground_state": {"method": "r²SCAN", "program": "dft", "energy_above_hull_meV_per_atom": 14, "magnetic_order": "ferromagnetic"}, "notes_on_the_results": {"notes": ["The plasma frequency is 2.82 eV along c, 2.77 along a and 2.75 along b, with a root mean square of 2.78.", "The resistivity times λ is 13.0 × 10⁻¹⁶ Ω m² along a, 13.3 along b and 13.4 along c, with a harmonic mean of 13.2.", "The mean plasma frequency is 1.80 eV for the majority spin and 2.12 eV for the minority spin, which add in squares. In these sums the two spins have 0.31 and 0.78 states per eV and atom, with root-mean-square velocities of 2.27 and 1.69 × 10⁵ m/s. With one relaxation time, the current's spin polarisation is 16%, in favour of the minority spin.", "The remaining notes are on the crystal's structure and ground state.", "DFT often gives a metal weak moments that the real one lacks, so this one's may not be real."]}, "run_times": {"this_property": ["r²SCAN single point with band energies, 17 runs (16 atoms, 448 k-points, spin-polarised): from 39 s (bands at 80 k-points) to 59 s (bands at 320 k-points) on 16 vCPUs (AMD EPYC), summing to 15 min.", "BoltzTraP2, band interpolation and Boltzmann transport, 4 runs (16 atoms): from 6 s (32 bands, 80 irreducible k-points) to 17 s (33 bands, 1,160 irreducible k-points) on 4 vCPUs (AMD EPYC), summing to 37 s.", "BoltzTraP2, band interpolation and Boltzmann transport (16 atoms, 33 bands, 3,172 irreducible k-points): 44 s on 32 vCPUs (Intel Xeon).", "Together these used 4.4 vCPU-hours."]}}